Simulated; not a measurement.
{"step": "Ru(acac)2* + O* → Ru(CH3C(O)CHC(CH2)O)(acac)* + OH*", "abbreviations": {"acac": "acetylacetonate, C5H7O2"}, "face": "Ru(10-15)", "about": "Part of a network of reactions for the thermal atomic layer deposition of Ru on itself. The slab was cut from the crystal at rev-vdW-DF2's lattice (a = 2.711, c = 4.276 Å), and is 7.2 Å thick, with its lowest 50% of atoms held. It has narrow (0001) terraces, between steps of both close-packed sorts. In rev-vdW-DF2's tests of this slab with Cl, CO and an adatom, a finer k-mesh than the energies' moved an energy of adsorption by up to 0.01 eV (0.6%), a wider cell (where the site was the same) by 0.01 eV (0.6%), and more held layers by 0.13 eV (7.0%), where the percentages are of those energies' mean size.", "method": "Plane-wave PAW DFT in our DFT code. rev-vdW-DF2 made the structures and vibrations, from starts that learned potentials proposed, and r²SCAN+rVV10, optB88-vdW and RPBE are single points on those structures. optB88-vdW is close kin to rev-vdW-DF2, so their agreement shows little, and RPBE has no dispersion, so it binds large fragments too weakly. A star marks what is adsorbed. Each fragment is alone in its cell on a clean face, where a film that grows is crowded and rough. Energies are electronic, with no zero-point energy unless they say so. The slab is Ru100, with its lowest 50 atoms held, in a cell of 1.69 nm² by 25 Å, with a dipole correction. Its k-mesh is 2×2 shifted for structures and 2×2 shifted for energies, which are extrapolated from a Gaussian smearing of 0.2 eV. Each energy had a search for lower electronic states. rev-vdW-DF2's also tested for a magnet, and the other methods have spin only where it found one. Wavenumbers are with the slab held still, so by the reduced mass the stretch of a bond to one of its atoms is too low, by up to about half where that atom is much the lighter. Reactants and products are each at their lowest found, and apart, from runs that aren't among those timed here. Atoms count as bonded within 1.22 times the sum of their covalent radii plus 0.1 Å, and hollows of different stacking aren't told apart.", "search": "The learned potential PET-MAD began 18 scans and 40 guesses with the bonds half made, and refined the lowest, which it also tried at 24 other places. Another learned potential climbed from 32 copies of the lowest tops. DFT tried 2 of the lowest paths, and a lower one may exist. Moves between sites and conformers are taken to be faster than the step. One calculator jumped between all these structures, which is the likely cause of any warning on its trajectory's energy.", "known_errors": ["Against 15 barriers of small molecules on Ru, Rh, Ir and NiAl, derived from measurements (three are those of functionals that match molecular beams, one of them RPBE), the mean absolute error was 0.41 eV (46% of the mean size) in rev-vdW-DF2, 0.50 (55%) in r²SCAN+rVV10, 0.35 (39%) in optB88-vdW and 0.16 (18%) in RPBE. On average rev-vdW-DF2 put the 7 from the gas 0.56 eV (77%) too low, the 5 splittings on the surface 0.29 eV (31%) too low and the 3 recombinations 0.28 eV (22%) too high. In rev-vdW-DF2, 29 differences between them of over 0.2 eV (0.87 on average) were 58% off, and 86% had the right sign. So rev-vdW-DF2 missed our pass mark (0.2 eV and 25%, with differences under 50% off and 85% right in sign). RPBE met it. Trends between faces are barely tested. No measured case had a halogen, a precursor or a large ligand, or was on Mo or a silicide.", "In all 26 whole reactions that were checked against tabulated enthalpies (of metal halides, carbonyls and RuO₄), all four methods put the way from the gaseous precursor to the film too far uphill, by a mean 1.6 to 1.9 eV a molecule (47% to 57% of the mean size). Their spread doesn't show this error, and how it's shared among the steps is unknown.", "A random 162 steps were searched again on PET-MAD alone, about three times as hard and from another seed. In rev-vdW-DF2 its top was over 0.1 eV lower (about 14% of a typical barrier) in 24, and that much higher in 11. Only 10 of the lower ones were converged saddles that lead to the products, and those were at most 0.5 eV lower.", "As a test of the program alone, VASP made r²SCAN+rVV10 single points on the same structures for 1099 steps of smaller fragments without spin. Its barriers differed from our DFT code's by a mean 0.004 eV (0.6% of their mean size), and by at most 0.03."], "outcome": "The top is a saddle that was converged on DFT's forces, with a negative curvature along its mode. DFT relaxations from its two sides gave the structures before and after it. Those could stop at 0.05 eV/Å, so either may be a shelf and no true minimum.", "top_above_the_reactants_eV": {"rev-vdW-DF2": 1.73, "r²SCAN+rVV10": 1.87, "optB88-vdW": 1.72, "RPBE": 1.91, "range": "0.19 eV, 11% of their mean size (0.15 eV without RPBE)"}, "reaction_energy_eV": {"rev-vdW-DF2": -0.12, "r²SCAN+rVV10": -0.18, "optB88-vdW": -0.08, "RPBE": -0.01, "range": "0.17 eV, of values near zero (0.10 eV without RPBE)", "signs": "too near zero to tell"}, "rates": {"about": "By transition-state theory, at kT/h over the highest in free energy of the top and the two sides, with no tunnelling, diffusion or count of equivalent paths. Where two fragments meet, a constant is per site, and is to be multiplied by both coverages. The adsorbate's atoms vibrate harmonically on a rigid slab, with imaginary modes and those under 50 cm⁻¹ raised to that, which understates the entropy of what is loosely bound.", "°C": [200, 300, 400], "forward": {"rev-vdW-DF2_zero_point_change_to_the_top_eV": -0.13, "rev-vdW-DF2_prefactor_over_the_top_at_300_°C_per_s": "6.8e+11", "log10_rate_constant_per_s": {"rev-vdW-DF2": [-5.3, -2.3, -0.1], "r²SCAN+rVV10": [-6.8, -3.5, -1.2], "optB88-vdW": [-5.2, -2.2, -0.1], "RPBE": [-7.1, -3.8, -1.5], "range": [1.9, 1.6, 1.4], "range_without_RPBE": [1.6, 1.3, 1.1]}}, "backward": {"rev-vdW-DF2_zero_point_change_to_the_top_eV": -0.13, "rev-vdW-DF2_prefactor_over_the_top_at_300_°C_per_s": "3.3e+12", "log10_rate_constant_per_s": {"rev-vdW-DF2": [-5.8, -2.6, -0.3], "r²SCAN+rVV10": [-7.9, -4.3, -1.8], "optB88-vdW": [-5.3, -2.2, 0.0], "RPBE": [-6.5, -3.1, -0.8], "range": [2.6, 2.1, 1.8], "range_without_RPBE": [2.6, 2.1, 1.8]}}}, "in_rev-vdW-DF2": {"apart": {"Ru(acac)2*": "Ru to 5 Ru; C to 1 Ru (×4); O to 1 Ru (×3)", "O*": "O to 2 Ru", "Ru(CH3C(O)CHC(CH2)O)(acac)*": "Ru to 5 Ru; C to 1 Ru (×6); O to 1 Ru (×3)", "OH*": "O to 2 Ru"}, "along_the_path": {"before": {"eV_against_the_top_on_the_structures_mesh": -0.84, "parting_C16–H17_Å": 1.1, "forming_H17–O30_Å": 2.14, "bonded": "Ru to 5 Ru; C to 1 Ru (×4); O to 1 Ru (×3); O to 3 Ru"}, "top": {"eV_against_the_top_on_the_structures_mesh": 0.0, "parting_C16–H17_Å": 1.51, "forming_H17–O30_Å": 1.15, "bonded": "Ru to 5 Ru; C to 1 Ru (×4); O to 1 Ru (×3); O to 3 Ru"}, "after": {"eV_against_the_top_on_the_structures_mesh": -0.09, "parting_C16–H17_Å": 2.04, "forming_H17–O30_Å": 1.0, "bonded": "Ru to 5 Ru; C to 1 Ru (×4); O to 1 Ru (×3); O to 3 Ru"}}, "at_the_top": {"bonds_to_the_slab_Å": {"Ru1–Ru(s)": [2.53, 2.54, 2.56, 2.64, 2.68], "C6–Ru(s)": [2.21], "O7–Ru(s)": [2.2], "C8–Ru(s)": [2.25], "O21–Ru(s)": [1.98], "C22–Ru(s)": [2.2], "C24–Ru(s)": [2.42], "O29–Ru(s)": [2.1], "O30–Ru(s)": [2.12, 2.15, 2.21]}, "own_bonds_Å": {"C2–C6": 1.51, "Ru1–O7": 2.16, "C6–O7": 1.38, "C6–C8": 1.45, "C8–C10": 1.44, "C10–C11": 1.5, "Ru1–O15": 2.12, "C10–O15": 1.27, "C16–C20": 1.42, "C20–O21": 1.33, "C20–C22": 1.46, "C22–C24": 1.43, "C24–C25": 1.51, "Ru1–O29": 2.3, "C24–O29": 1.34, "H17–O30": 1.15}, "bader_charge_e": -1.76, "bader_charges_e": {"Ru1": 0.56, "C2": 0.03, "C6": 0.46, "O7": -1.0, "C8": -0.15, "C10": 0.8, "C11": 0.0, "O15": -1.08, "C16": -0.16, "C20": 0.64, "O21": -1.05, "C22": -0.14, "C24": 0.57, "C25": 0.01, "O29": -1.04, "O30": -1.01}, "work_function_eV": {"clean": 4.87, "with_it": 4.27}, "d_band_centre_of_the_bonded_atoms_when_clean_eV": -1.44, "largest_move_of_a_slab_atom_Å": 0.2, "wavenumbers_cm-1": "994i 62 72 75 88 95 102 111 117 144 157 164 181 206 210 218 227 229 233 246 248 278 292 295 320 330 359 380 399 404 419 477 481 523 528 543 564 601 627 629 654 797 805 843 852 896 901 959 965 979 985 987 989 1000 1003 1114 1128 1135 1164 1200 1228 1262 1285 1314 1338 1347 1349 1384 1395 1403 1405 1410 1424 1424 1428 1474 1476 2892 2911 2932 2943 2974 2995 3011 3019 3024 3027 3049 3050 3100", "structure_Å": "Ru1 0.00 0.00 0.62; C2 3.31 2.05 2.48; H3 4.09 1.45 1.99; H4 3.34 1.83 3.57; H5 3.53 3.11 2.33; C6 1.94 1.69 1.95; O7 1.70 0.34 1.92; C8 0.88 2.67 2.10; H9 1.21 3.65 2.45; C10 -0.53 2.39 2.26; C11 -1.44 3.42 2.86; H12 -2.39 3.44 2.31; H13 -0.99 4.42 2.87; H14 -1.66 3.13 3.90; O15 -1.04 1.27 1.96; C16 -5.67 -3.10 2.74; H17 -6.52 -3.60 1.60; H18 -6.48 -2.48 3.13; H19 -5.49 -4.04 3.27; C20 -4.53 -2.38 2.30; O21 -4.64 -1.10 2.01; C22 -3.22 -3.03 2.23; H23 -3.17 -3.99 2.76; C24 -1.94 -2.48 1.90; C25 -0.69 -3.14 2.44; H26 -0.85 -4.20 2.69; H27 0.14 -3.06 1.72; H28 -0.39 -2.60 3.35; O29 -1.75 -1.24 1.45; O30 -7.25 -3.97 0.79; Ru(s) -0.71 1.21 -1.49; Ru(s) 0.61 -1.29 -1.51; Ru(s) -2.06 -1.10 -0.61; Ru(s) 1.27 2.25 -0.08; Ru(s) 2.44 -0.21 -0.08; Ru(s) -4.60 -0.90 0.04; Ru(s) -3.21 -3.42 0.07; Ru(s) -7.80 -2.74 -0.88; Ru(s) -6.53 -5.05 -0.88; Ru(s) -9.02 -4.90 -0.14"}}, "notes": ["Whatever has over nine atoms other than H is in a wider cell than the rest. Each energy is taken against its own cell's clean slab."], "run_times": ["a search for a fragment's poses with the learned potential PET-MAD (129 atoms): 1,511 s on 16 vCPUs (AMD EPYC).", "a search for a step's saddles with the learned potential PET-MAD (130 atoms): 1,417 s on 16 vCPUs (AMD EPYC).", "rev-vdW-DF2 search for a saddle and its ends in our DFT code, with the learned potential PET-MAD choosing the steps, 2 runs (130 atoms): 1,089 to 1,438 s each on 16 vCPUs (AMD EPYC).", "rev-vdW-DF2 relaxation of a slab in our DFT code (100 atoms): 60 s on 16 vCPUs (AMD EPYC).", "rev-vdW-DF2 single point on a slab in our DFT code, with a search for lower electronic states, 3 runs (100 to 130 atoms): 44 to 722 s each on 16 vCPUs (AMD EPYC, Intel Xeon).", "r²SCAN+rVV10 single point on a slab in our DFT code, with a search for lower electronic states, 2 runs (100 to 130 atoms): 226 to 618 s each on 16 vCPUs (AMD EPYC, Intel Xeon).", "optB88-vdW single point on a slab in our DFT code, with a search for lower electronic states, 2 runs (100 to 130 atoms): 54 to 76 s each on 16 vCPUs (AMD EPYC).", "RPBE single point on a slab in our DFT code, with a search for lower electronic states, 2 runs (100 to 130 atoms): 59 to 164 s each on 16 vCPUs (Intel Xeon).", "searches for saddles and their ends with a learned potential, and not DFT (130 atoms): 31 s on one shared H100.", "rev-vdW-DF2 force constants of an adsorbate by finite differences in our DFT code, 5 runs (130 atoms): 1,333 to 7,545 s each on 16 vCPUs (AMD EPYC, Intel Xeon)."]}